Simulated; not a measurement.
{"film": "amorphous In–Zn oxide (In:Zn = 1:1)", "defect": "one H in an oxygen vacancy", "method": "Plane-wave PAW DFT in VASP 6.6.1, with the potentials In_d, Ga_d_GW, Zn, O and H, at 450 eV, in a periodic amorphous cell of about 72 metal atoms, made self-consistent at the one k-point (¼, ¼, ¼). Each run begins with a rough one in PBEsol, which in a charged cell gives a BRMIX warning, as it starts from neutral atoms. Every run is a single point at a structure that r²SCAN relaxed in our DFT code, in a cell that a learned potential had quenched. A defect's structure is a minimum from a search about one site. It needn't be the lowest there, nor its charge the stable one. The cell has one defect for about 100 O, and a uniform background cancels any charge. Its O are matched to the perfect film's by the least movement, which also names any vacant site, and a distance from the defect is from the nearest of that site and its H. r²SCAN and LAK are meta-GGAs, and HSE06 is a screened hybrid. A shift is a core electron's binding energy, as XPS sees it, less its element's mean in the perfect cell. An initial-state shift has no hole, and is that of the depth of r²SCAN's 1s level, for the metals too. A shift with the hole comes from the cost in total energy of taking an electron from one atom's O 1s, In 3d, Ga 2p or Zn 2p shell and out of the cell, while the valence electrons relax, without spin, and the atoms and the other core electrons are held. That cost less the 1s level's depth is set against its mean over eight O, or two atoms of that metal, drawn at random from the perfect cell, and the difference is added to the initial-state shift. A defect's cell is aligned with the perfect one on the levels of the half of the atoms that lie furthest from the defect. The atoms described are any hydroxyl's O, the nearest metal to any H on metal and, where electrons are trapped, the nearby metal or pair of metals whose spheres gain most s electrons in r²SCAN. Beside an H, those must also match the metals that hold the electrons in our DFT code. If that leaves no O or no metal, the most changed one is added, which is that within 4 Å whose 1s level the defect moves most, up or down. In, Ga and Zn count as bonded to O within 2.65, 2.35 and 2.5 Å, and to H within 2.45, 2.2 and 2.25, and H to O within 1.3.", "film's_making": "The film is modelled by 7 cubic, periodic and stoichiometric cells of 162 atoms, with no surface and no hydrogen of their own. A learned potential cooled each from a melt, at 10 K/ps from 1,900 to 700 K, at no pressure. 5 more of this film's cells were dropped for beginning to crystallise. r²SCAN relaxed the cells to zero pressure, though a cube keeps a shear stress of about 1 GPa, and aged them: it put a vacancy (neutral, and +2) or a proton at each O, or a hydride beside each metal atom, relaxed, undid that and relaxed again, and kept any form that was over 0.04 eV lower with no O–O or metal–metal bond. A wider search can still find lower ones. A sputtered or ALD film isn't made so, and its structure may differ.", "known_errors": "An initial-state shift can have the wrong sign beside a defect: in our first 450 or so defects, r²SCAN's hole added 0.4 to 1.0 eV at a hydroxyl, and took 0.3 to 1.0 eV from a metal with trapped electrons, 0.2 ± 0.1 from a hydride's metal and 0.1 ± 0.2 from an O beside a vacancy. Beside a charged defect that was alone, with no free carriers, the shifts would be roughly 0.2 eV higher for each positive charge and lower for each negative one, which can be 100% of them, and that isn't added. The few drawn atoms leave the zero of the shifts with a hole unsure by about 0.04 eV, or 8% of a shift of 0.5 eV. In five defects' cells, a cutoff of 600 eV or four k-points moved r²SCAN's shifts by at most 0.01 eV, or 2% of their mean size. Between gases, such shifts were within about 5% of those of PySCF with all electrons, though each metal had only two or three gases. No larger cell was tried, and no second code has repeated a film.", "lab_check": "Against hydroxyls' measured O 1s shifts in eight crystalline hydroxides and oxyhydroxides, r²SCAN's were 14% (0.16 eV) off on average, mostly too small, which passes our bar of 25%. LAK's and HSE06's were 12% off. In amorphous InGaZnO₄, ZnGa₂O₄ and ZnAl₂O₄, seven separations of O 1s from a metal's line, less the same in that metal's own oxide, were 92% (0.23 eV) off in r²SCAN, which misses that bar, though the sources themselves scatter by 0.1 to 0.3 eV. The shifts of metal–metal bonds in GaSe and InSe had the right sign and were 33% too small, but are too few for a test. No shift at a vacancy or a hydride was checked.", "series": "XPS shifts: single H atoms in oxygen vacancies in amorphous In–Zn oxide (In:Zn = 1:1)", "cell": {"name": "cell 5, site 105", "atoms_with_no_defect": "In36 Zn36 O90", "side_Å": 12.79, "film's_density_g/cm³": 6.32}, "charge": "+1", "hydrogen_is": "H on metal", "metals_about_the_vacant_site_in_the_perfect_film": "InZn2", "atoms_within_4_Å_of_the_defect_or_described_below,_by_their_numbers_in_this_cell,_xyz_in_Å": "the vacant site: 0.19 0.42 -0.03; H 161: 0.00 0.00 0.00; Zn 69: -1.26 -0.04 -1.07; In 20: -0.27 -0.62 1.69; Zn 54: 1.02 2.61 0.51; O 92: 1.04 1.46 2.05; O 146: -1.38 1.58 -2.01; O 128: 2.12 -1.82 -0.85; O 80: -3.04 -0.09 -0.09; O 107: -1.73 -1.72 -1.83; O 157: 1.02 -2.14 2.15; O 79: -1.81 -2.25 1.63; O 129: -0.51 3.69 -0.02; Zn 48: 3.42 -0.56 -0.38; Zn 39: -2.16 2.91 -0.78; Zn 45: 2.00 -2.88 0.71; O 142: -0.89 0.09 3.47; O 118: 2.34 3.24 -0.81; Zn 61: -0.05 1.86 -3.38; O 115: 3.74 0.87 0.86; In 5: -3.16 -2.21 -0.12", "about_this_form": ["This form is a minimum in r²SCAN, but not in HSE06. Relaxing it in HSE06 in our DFT code led to another structure, with a move of 0.6 Å. All values here, HSE06's included, are at r²SCAN's structure."], "atoms": [{"line": "O 1s of atom 92", "is": "the most changed O within 4 Å", "neighbours_(and_how_many_O_each_metal_has)": "Zn at 1.92 Å (3 O), In at 2.21 Å (6 O), In at 2.22 Å (5 O), In at 2.48 Å (4 O)", "from_the_defect_Å": 2.47, "in_the_perfect_film": "Zn at 2.03 Å (4 O), In at 2.12 Å (6 O), In at 2.12 Å (5 O), In at 2.54 Å (5 O)", "moved_from_there_Å": 0.24, "initial-state_shift_in_r²SCAN_eV": 0.23, "of_which_the_change_from_the_perfect_film_eV": 0.59, "shift_with_the_hole_eV": {"r²SCAN": 0.13, "LAK": 0.14, "HSE06": 0.14}}, {"line": "Zn 2p of atom 69", "is": "the nearest metal to an H on metal", "neighbours": "O at 1.88, 1.90 and 2.03 Å; H at 1.65 Å; nearest metal Zn at 2.90 Å", "from_the_defect_Å": 1.65, "in_the_perfect_film": "O at 1.87, 1.90, 1.92 and 2.11 Å; nearest metal Zn at 2.93 Å", "moved_from_there_Å": 0.13, "initial-state_shift_in_r²SCAN_eV": 0.77, "of_which_the_change_from_the_perfect_film_eV": 1.07, "shift_with_the_hole_eV": {"r²SCAN": 0.35, "LAK": 0.28, "HSE06": 0.36}}], "other_atoms_within_4_Å": {"columns": "the atom (and its neighbours), its distance from the defect in Å, its initial-state shift in r²SCAN, and the change in that from the perfect film, in eV", "rows": ["In 20 (4 O and 1 H, was 5 O) 1.82 0.46 0.57", "Zn 54 (3 O, was 4 O) 2.40 1.05 1.00", "O 146 (Zn4) 2.79 0.23 0.24", "O 128 (InZn2) 2.92 0.10 0.14", "O 80 (InZn3) 3.05 0.16 0.17", "O 107 (In2Zn2) 3.05 0.05 -0.01", "O 157 (InZn3) 3.20 0.05 0.04", "O 79 (In2Zn2) 3.31 0.17 0.07", "O 129 (In2Zn2) 3.34 0.33 0.16", "Zn 48 (4 O) 3.39 0.08 0.05", "Zn 39 (4 O) 3.51 0.41 0.09", "Zn 45 (3 O) 3.58 0.68 0.08", "O 142 (In2Zn) 3.59 -0.06 0.17", "O 118 (In2Zn2) 3.63 0.60 0.21", "Zn 61 (4 O) 3.65 0.12 0.00", "O 115 (InZn3) 3.68 -0.39 0.02", "In 5 (6 O) 3.85 0.05 0.04"]}, "initial-state_shifts_in_r²SCAN_of_the_cell's_89_O": {"mean_change_from_the_perfect_film_of_the_11_within_4_Å_eV": 0.16, "greatest_eV": {"here": 0.6, "at_the_same_sites_in_the_perfect_film": 0.53}, "number_over_+0.8_eV": {"here": 0, "at_the_same_sites_in_the_perfect_film": 0}}, "rough_addition_to_the_shifts_beside_the_defect_if_it_were_alone,_with_no_background_or_free_carriers,_as_a_point_charge_in_the_film's_calculated_static_permittivity_eV": 0.18, "mean_seconds_for_one_hole_on_16_vCPUs,_with_the_last_two_starting_from_r²SCAN's_orbitals": {"the start in PBEsol": 188, "r²SCAN": 390, "LAK": 404, "HSE06": 2038}, "run_times": ["r²SCAN ground state, with core levels and field gradients, in VASP, 2 runs (162 atoms): 806 to 1,143 s each on 16 vCPUs (AMD EPYC).", "single points with a core hole in r²SCAN, then LAK, then HSE06, in VASP, 2 runs (162 atoms): 2,998 to 3,048 s each on 16 vCPUs (AMD EPYC).", "LAK ground state, with core levels and field gradients, in VASP (162 atoms): 554 s on 16 vCPUs (AMD EPYC).", "HSE06 ground state, with core levels and field gradients, in VASP (162 atoms): 2,102 s on 16 vCPUs (AMD EPYC)."]}